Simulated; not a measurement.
{"subject": "Diffusion of one Ru adatom at a B step (with a triangular microfacet) of Pt(111)", "series": ["Adatoms at a B step (with a triangular microfacet) of Pt(111), in which the adatom changes", "Ru adatoms at a B step (with a triangular microfacet) of metals' close-packed faces, in which the substrate's metal changes"], "substrate": "The cell has Pt₉₆ and one adatom, in 11.08 × 13.00 Å at 90°, and is 25.1 Å high. It was cut from the fcc crystal (a = 3.918 Å in PBEsol), with close-packed rows along x, and its lowest 48 atoms are held. The slab is the vicinal (3 3 2) face, whose straight steps have no kinks and lie only five or six rows apart. The clean slab was relaxed in each semilocal method, also from one random shake, which found nothing lower by over 0.02 eV. No other reconstruction was tried, whatever the real face does.", "method": {"PBEsol": "Plane-wave PAW in the DFT code, with a cutoff of 420 eV (the middle of a smooth one), 3 × 3 k-points centred on Γ, Gaussian smearing of 0.15 eV extrapolated to zero, and a dipole correction. Spin is collinear, with a free moment. Each site and saddle is converged to 0.03 eV/Å on DFT's own forces, and each saddle's DFT curvature along its path is negative or nearly zero, unless a doubt says otherwise. Forces had an SCF tolerance of 1e-6 eV an atom, which is looser than the default. Each energy had the default, and the program's search for lower electronic states. In a magnetic slab that search keeps the order of the slab's moments.", "r²SCAN+rVV10": "Converged in the same way at its own lattice constant (+0.2%), with a cutoff of 570 eV. Its points began at PBEsol's, and it had no search of its own for other sites or paths.", "RPBE": "Converged in the same way at its own lattice constant (+1.9%), with a cutoff of 420 eV. Its points began at PBEsol's, and it had no search of its own for other sites or paths.", "search": "The learned potential PET-MAD-S v1.6.0, corrected to this case's 38 PBEsol points, proposed the structures. From 18 unlike places it found 6 sites and traced 4 paths between sites, and 3 exchanges with one surface atom, of which DFT followed the lowest if it came within about 0.6 eV of the hops. Every energy here is DFT's, but which sites a saddle joins, and the stability of each point in other directions, rest on that corrected potential.", "left_out": "The energies have no zero-point or thermal part, and no spin–orbit coupling. The cell is neutral, and the surface has no defects but those named."}, "known_errors": ["Against 5 measured barriers along steps, r²SCAN+rVV10's median error is 35% (0.27 eV), and against 10 measured Ehrlich–Schwoebel barriers it is 0.15 eV (120% of their mean size), with 0.68 eV the worst. PBEsol's are 39% and 136%, and RPBE's 30% and 98%. Always guessing the median measured value would err by 18% and 0.05 eV (44%), so both miss our marks. It was noticed afterwards that one measured descent probably counts from a trap at the step's brink. Counted so, r²SCAN+rVV10's median error falls to 0.10 eV (85%), which still misses. Real steps have kinks, at which descent can be easier. On flat faces, mostly of metals, r²SCAN+rVV10's barriers have a median error of 26% against 87 measurements, which misses our mark of 20%.", "Against 26 measured adsorption energies of metal atoms, nearly all on metals, r²SCAN+rVV10's median error is 26% (0.53 eV; always guessing the measured median gives 15%), and it binds too strongly in 21. That misses our mark of 10%.", "A harder search from other starts, begun on another potential, was made for 7 random cases of this sort (1 slower one had not ended, and may do worse). It changed none of 27 barriers by over 0.03 eV, and 1 more had a value in only one of the searches. Rearranged structures are only met by chance, and it met one over 0.1 eV below the usual search's lowest in none of those cases.", "In 4 random cases at steps, one more layer with a finer k-mesh and more vacuum changed barriers by a mean of 0.02 eV (4% of their mean size) and at most 0.05 eV, and adsorption energies by a mean of 0.01 eV (1% or less of their mean size) and at most 0.01 eV. It changed one case's Ehrlich–Schwoebel barriers by more, from +0.09 to -0.06 eV by a hop, and from -0.07 to -0.16 by exchange. Wider terraces weren't tried. "], "meanings": "An adsorption energy is from the clean slab and the free atom, and is negative where the atom binds. The terrace's hop runs along the step, between the first and second rows behind the edge's own. A barrier for descending counts from the lowest site at the brink, or from the terrace's if the brink has none. An Ehrlich–Schwoebel barrier is the descent's saddle less that of the terrace's hop. In an exchange the adatom takes the place of an atom of the edge, and pushes it out to the step's foot. Exchange on the terrace and along the foot isn't covered, though on some (100) faces it is the terrace's easier move.", "doubts": ["Some of these results are doubtful; see the notes after them."], "energies_eV": {"barrier for hopping on the terrace": {"PBEsol": 0.219, "r²SCAN+rVV10": 0.217, "RPBE": 0.204}, "barrier for hopping along the step's foot": {"PBEsol": 0.683, "r²SCAN+rVV10": 0.685, "RPBE": 0.553}, "barrier for descending by a hop": {"PBEsol": 0.7, "r²SCAN+rVV10": 0.663, "RPBE": 0.561}, "Ehrlich–Schwoebel barrier, by a hop": {"PBEsol": 0.356}, "barrier for descending by exchange": {"PBEsol": 0.308, "r²SCAN+rVV10": 0.31, "RPBE": 0.331}, "Ehrlich–Schwoebel barrier, by exchange": {"PBEsol": -0.036}, "adsorption energy at the step's foot": {"PBEsol": -6.164, "r²SCAN+rVV10": -5.619, "RPBE": -4.621}}, "agreement_between_methods": ["The barrier for hopping along the step's foot spans 0.132 eV among these 3 methods, or 21% of their mean size.", "They disagree on the sign of the Ehrlich–Schwoebel barrier, by exchange.", "The adsorption energy at the step's foot spans 1.543 eV among these 3 methods, or 28% of their mean size.", "Of descent by a hop and descent by exchange, descent by exchange is lower in PBEsol, r²SCAN+rVV10 and RPBE."], "rates_per_second": {"about": "At 25, 100, 250 and 400 °C, for crossing one copy of that saddle from the site that its barrier counts from, by transition-state theory with no tunnelling or recrossing. Every method takes PBEsol's prefactors, which treat the adatom alone, on a held slab, as a quantum harmonic oscillator. The prefactors haven't been checked against measurements, and an error of 0.1 eV in a barrier changes a rate 49-fold at 25 °C and 5.6-fold at 400 °C.", "hopping on the terrace": {"prefactor": "2.9e12, 2.9e12, 2.9e12, 2.9e12 (from vibrations of 3.4, 4.1 and 5.7 THz at the site, and 4.7 and 5.8 THz across the saddle)", "PBEsol": "5.8e8, 3.2e9, 2.3e10, 6.7e10", "r²SCAN+rVV10": "6.3e8, 3.4e9, 2.4e10, 6.9e10", "RPBE": "1.0e9, 5.1e9, 3.2e10, 8.6e10", "fastest_over_slowest": "1.8, 1.6, 1.4, 1.3"}, "hopping along the step's foot": {"prefactor": "2.1e12, 2.1e12, 2.1e12, 2.1e12 (from vibrations of 2.6, 4.0 and 5.4 THz at the site, and 4.8 and 5.5 THz across the saddle)", "PBEsol": "6.0e0, 1.3e3, 5.5e5, 1.6e7", "r²SCAN+rVV10": "5.5e0, 1.2e3, 5.3e5, 1.6e7", "RPBE": "9.4e2, 7.1e4, 9.9e6, 1.5e8", "fastest_over_slowest": "1.7e2, 61, 19, 9.7"}, "descending by a hop": {"prefactor": "3.2e12, 3.2e12, 3.2e12, 3.2e12 (from vibrations of 3.5, 4.5 and 5.7 THz at the site, and 5.2 and 5.5 THz across the saddle)", "PBEsol": "4.7e0, 1.1e3, 5.7e5, 1.8e7", "r²SCAN+rVV10": "2.0e1, 3.5e3, 1.3e6, 3.5e7", "RPBE": "1.1e3, 8.5e4, 1.3e7, 2.0e8", "fastest_over_slowest": "2.2e2, 75, 22, 11"}, "descending by exchange": {"prefactor": "2.9e12, 2.9e12, 2.9e12, 2.9e12 (assumed to be that for hopping on the terrace, so these rates may be tenfold off or more)", "PBEsol": "1.8e7, 2.0e8, 3.1e9, 1.4e10", "r²SCAN+rVV10": "1.7e7, 1.9e8, 3.0e9, 1.4e10", "RPBE": "7.4e6, 9.9e7, 1.9e9, 9.7e9", "fastest_over_slowest": "2.4, 2, 1.7, 1.5"}}, "sites_and_saddles_in_PBEsol": {"terrace site": {"nearest_neighbours_A": "2 Pt at 2.42, 1 Pt at 2.46", "distance_beyond_the_edge's_row_A": -2.93, "height_over_the_edge's_row_A": 1.92, "most_displaced_atom_of_the_slab": "Pt, by 0.20 Å", "adatom's_Bader_charge_e": 0.43, "adatom's_Hirshfeld_moment_muB": 2.16, "cell's_moment_muB": 3.11, "change_in_the_work_function_eV": -0.54, "atoms_around_the_adatom_A": "Ru 0.00 0.00 0.00; Pt -1.55 1.00 -1.57; Pt 1.55 1.00 -1.57; Pt 0.00 -1.46 -1.98; Pt 0.00 3.19 -1.38; Pt -2.79 -1.37 -2.03; Pt 2.79 -1.37 -2.03"}, "saddle on the terrace": {"energy_over_the_terrace_site_eV": 0.219, "nearest_neighbours_A": "1 Pt at 2.39, 1 Pt at 2.40, 1 Pt at 2.78, 1 Pt at 2.83", "distance_beyond_the_edge's_row_A": -3.42, "height_over_the_edge's_row_A": 1.89, "most_displaced_atom_of_the_slab": "Pt, by 0.29 Å", "adatom's_Bader_charge_e": 0.44, "adatom's_Hirshfeld_moment_muB": 2.27, "cell's_moment_muB": 3.19, "change_in_the_work_function_eV": -0.5, "adatom's_rough_share_of_the_motion_along_the_path": 0.91, "atoms_around_the_adatom_A": "Ru 0.00 0.00 0.00; Pt -0.80 1.65 -1.53; Pt 0.88 -1.02 -1.98; Pt -1.97 -0.86 -1.77; Pt 2.07 1.34 -1.38; Pt -0.63 -3.19 -2.31; Pt 0.78 3.74 -1.26; Pt -0.62 0.35 -3.98; Pt -3.48 1.44 -1.52; Pt 3.58 -0.90 -1.92"}, "site at the brink": {"energy_over_the_terrace_site_eV": -0.126, "nearest_neighbours_A": "2 Pt at 2.40, 1 Pt at 2.45", "distance_beyond_the_edge's_row_A": -0.49, "height_over_the_edge's_row_A": 1.76, "most_displaced_atom_of_the_slab": "Pt, by 0.27 Å", "adatom's_Bader_charge_e": 0.36, "adatom's_Hirshfeld_moment_muB": 1.74, "cell's_moment_muB": 1.7, "change_in_the_work_function_eV": -0.46, "atoms_around_the_adatom_A": "Ru 0.00 0.00 0.00; Pt -1.61 0.88 -1.54; Pt 1.62 0.87 -1.55; Pt 0.00 -1.59 -1.87; Pt -2.77 -1.51 -1.92; Pt 2.78 -1.52 -1.92; Pt 0.00 2.26 -3.28"}, "saddle of the descent by a hop": {"energy_over_the_terrace_site_eV": 0.574, "nearest_neighbours_A": "2 Pt at 2.36", "distance_beyond_the_edge's_row_A": 0.98, "height_over_the_edge's_row_A": 1.53, "most_displaced_atom_of_the_slab": "Pt, by 0.25 Å", "adatom's_Bader_charge_e": 0.4, "adatom's_Hirshfeld_moment_muB": 2.36, "cell's_moment_muB": 2.89, "change_in_the_work_function_eV": -0.52, "adatom's_rough_share_of_the_motion_along_the_path": 0.96, "atoms_around_the_adatom_A": "Ru 0.00 0.00 0.00; Pt -1.62 -0.65 -1.60; Pt 1.62 -0.65 -1.60; Pt 0.00 0.80 -3.31; Pt 0.00 -2.86 -1.95; Pt -2.79 0.86 -3.44; Pt 2.79 0.86 -3.44; Pt -2.80 -2.98 -1.96; Pt 2.80 -2.98 -1.96"}, "saddle of the descent by exchange": {"energy_over_the_terrace_site_eV": 0.183, "nearest_neighbours_A": "1 Pt at 2.34, 2 Pt at 2.44", "distance_beyond_the_edge's_row_A": -0.86, "height_over_the_edge's_row_A": 1.43, "most_displaced_atom_of_the_slab": "Pt, by 0.97 Å, with its neighbours 1 Ru at 2.34, 2 Pt at 2.56 Å", "adatom's_Bader_charge_e": 0.42, "adatom's_Hirshfeld_moment_muB": 1.72, "cell's_moment_muB": 2.19, "change_in_the_work_function_eV": -0.29, "adatom's_rough_share_of_the_motion_along_the_path": 0.36, "atoms_around_the_adatom_A": "Ru 0.00 0.00 0.00; Pt 0.01 2.06 -1.11; Pt -1.46 -1.24 -1.51; Pt 1.48 -1.24 -1.51; Pt -2.70 1.12 -1.19; Pt 2.72 1.12 -1.19; Pt 0.01 0.21 -3.48; Pt 0.01 -3.48 -1.92"}, "site at the step's foot": {"nearest_neighbours_A": "1 Pt at 2.53, 4 Pt at 2.60", "distance_beyond_the_edge's_row_A": 2.38, "height_over_the_edge's_row_A": -0.05, "most_displaced_atom_of_the_slab": "Pt, by 0.27 Å", "adatom's_Bader_charge_e": 0.45, "adatom's_Hirshfeld_moment_muB": 2.06, "cell's_moment_muB": 3.06, "change_in_the_work_function_eV": -0.15, "atoms_around_the_adatom_A": "Ru 0.00 0.00 0.00; Pt 0.00 -0.89 -2.37; Pt 1.39 -2.18 -0.33; Pt 1.39 1.48 -1.62; Pt -1.40 -2.17 -0.33; Pt -1.40 1.48 -1.62; Pt 2.80 -0.78 -2.16; Pt -2.81 -0.78 -2.16; Pt 0.00 3.81 -1.38"}, "saddle along the step's foot": {"energy_over_the_terrace_site_eV": -0.388, "nearest_neighbours_A": "1 Pt at 2.43, 1 Pt at 2.45, 2 Pt at 2.64", "distance_beyond_the_edge's_row_A": 2.3, "height_over_the_edge's_row_A": -0.04, "most_displaced_atom_of_the_slab": "Pt, by 0.20 Å", "adatom's_Bader_charge_e": 0.46, "adatom's_Hirshfeld_moment_muB": 2.13, "cell's_moment_muB": 2.87, "change_in_the_work_function_eV": -0.23, "adatom's_rough_share_of_the_motion_along_the_path": 0.82, "atoms_around_the_adatom_A": "Ru 0.00 0.00 0.00; Pt 0.00 -2.42 -0.23; Pt 0.00 1.66 -1.80; Pt -1.40 -0.75 -2.11; Pt 1.40 -0.75 -2.11; Pt -2.77 -2.28 -0.33; Pt 2.77 -2.28 -0.33; Pt -2.78 1.58 -1.77; Pt 2.79 1.58 -1.77"}}, "clean_surface": {"work_function_eV": {"PBEsol": 5.6, "r²SCAN+rVV10": 5.59, "RPBE": 5.34}, "largest_Hirshfeld_moment_of_an_atom_muB": {"PBEsol": 0.0, "r²SCAN+rVV10": 0.35, "RPBE": 0.0}}, "free_atom": {"moment_muB": {"PBEsol": 4.0, "r²SCAN+rVV10": 4.0, "RPBE": 4.0}}, "notes_on_the_results": {"doubts": ["For the clean slab, the program warned in RPBE that it couldn't rule out a lower magnetic state.", "The clean slab is magnetic in r²SCAN+rVV10 (up to 0.35 μB on an atom), but not in PBEsol and RPBE. That magnetism may be an error of the functional, which its values then carry."]}, "run_times": ["r²SCAN+rVV10 relaxation of a bulk metal in the DFT code (1 atoms): 10 s on 8 vCPUs (AMD EPYC).", "r²SCAN+rVV10 relaxation of a clean slab (96 atoms): 3,255 s on 16 vCPUs (AMD EPYC).", "PBEsol relaxation of a bulk metal in the DFT code (1 atoms): 7 s on 8 vCPUs (AMD EPYC).", "PBEsol relaxation of a clean slab, 2 runs (96 atoms): 137 to 415 s each on 16 vCPUs (AMD EPYC).", "search for sites and paths on the learned potential PET-MAD-S v1.6.0 (97 atoms): 434 s on 8 vCPUs (AMD EPYC).", "PBEsol single points that steer the search in the DFT code, 9 runs (97 atoms): 182 to 711 s each on 16 vCPUs (AMD EPYC, AMD EPYC 9755, Intel Xeon).", "search for sites and paths on the learned potential PET-MAD-S v1.6.0, corrected to the DFT points so far, 4 runs (97 atoms): 249 to 828 s each on 8 vCPUs (AMD EPYC).", "PBEsol points that settle a minimum, and its search for lower states, in the DFT code, 4 runs (97 atoms): 590 to 885 s each on 16 vCPUs (AMD EPYC, AMD EPYC 9755, Intel Xeon 6975P-C).", "PBEsol points that settle a saddle, and its search for lower states, in the DFT code, 4 runs (97 atoms): 741 to 1,445 s each on 16 vCPUs (AMD EPYC, AMD EPYC 9755, Intel Xeon 6975P-C).", "PBEsol single point of a clean slab, with the search for lower states, in the DFT code (96 atoms): 382 s on 16 vCPUs (AMD EPYC).", "PBEsol states of a free atom in the DFT code (1 atoms): 14 s on 8 vCPUs (AMD EPYC).", "PBEsol single points for the adatom's vibrations in the DFT code, 6 runs (97 atoms): 720 to 4,055 s each on 16 vCPUs (AMD EPYC, Intel Xeon).", "r²SCAN+rVV10 single point of a clean slab, with the search for lower states, in the DFT code (96 atoms): 2,962 s on 16 vCPUs (AMD EPYC).", "r²SCAN+rVV10 states of a free atom in the DFT code (1 atoms): 60 s on 8 vCPUs (AMD EPYC).", "r²SCAN+rVV10 points that settle a minimum, and its search for lower states, in the DFT code, 3 runs (97 atoms): 1,693 to 3,999 s each on 32 vCPUs (AMD EPYC, Intel Xeon).", "r²SCAN+rVV10 points that settle a saddle, and its search for lower states, in the DFT code, 4 runs (97 atoms): 2,256 to 4,495 s each on 32 vCPUs (AMD EPYC, Intel Xeon).", "RPBE relaxation of a bulk metal in the DFT code (1 atoms): 8 s on 8 vCPUs (AMD EPYC).", "RPBE relaxation of a clean slab, 2 runs (96 atoms): 187 to 917 s each on 16 vCPUs (AMD EPYC).", "RPBE single point of a clean slab, with the search for lower states, in the DFT code (96 atoms): 1,098 s on 16 vCPUs (AMD EPYC).", "RPBE states of a free atom in the DFT code (1 atoms): 16 s on 8 vCPUs (AMD EPYC).", "RPBE points that settle a minimum, and its search for lower states, in the DFT code, 3 runs (97 atoms): 561 to 1,806 s each on 16 vCPUs (AMD EPYC, Intel Xeon).", "RPBE points that settle a saddle, and its search for lower states, in the DFT code, 4 runs (97 atoms): 646 to 2,973 s each on 16 vCPUs (AMD EPYC, Intel Xeon)."]}